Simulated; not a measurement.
{"formula": "Cd5Te4Se", "space_group": "P3m1", "property": "electric field gradients and quadrupole couplings", "method": {"name": "r²SCAN+rVV10", "program": "dft", "known_error": "In our tests on 74 crystals, 83 quadrupole couplings of various elements lay typically 10% from the measured ones, and within 25% four times in five, though small ones can be far off."}, "notes": ["The gradients are for atoms at rest. Vzz is the tensor's principal value of largest size. A site's number counts its element's sites in the structure's order.", "Spin–orbit coupling is left out, which can move the gradients at and beside Te. In our tests it moved some heavy elements' by next to nothing, and Bi's in Bi₂Se₃ by over half.", "The remaining notes are on the crystal's structure and ground state.", "Without spin–orbit coupling, a narrow gap in r²SCAN+rVV10 of a compound of Sb, Te, Hg or Tl can be too wide as well as too narrow.", "With spin–orbit coupling a gap in r²SCAN+rVV10 is usually too narrow, so it needn't be nearer the real one than the gap without."], "caution": "The crystal's structure or ground state is in some doubt; see the notes after the results.", "values": {"sites": {"Cd1": {"Vzz_1e21_V_per_m2": 0.37, "asymmetry": 0.0, "Vzz_axis": "along c (towards a neighbouring Te)"}, "Cd2": {"Vzz_1e21_V_per_m2": 0.37, "asymmetry": 0.0, "Vzz_axis": "along c (towards a neighbouring Te)"}, "Cd3": {"Vzz_1e21_V_per_m2": 0.32, "asymmetry": 0.0, "Vzz_axis": "along c (towards a neighbouring Te)"}, "Cd4": {"Vzz_1e21_V_per_m2": 0.27, "asymmetry": 0.0, "Vzz_axis": "along c (towards a neighbouring Te)"}, "Cd5": {"Vzz_1e21_V_per_m2": 0.31, "asymmetry": 0.0, "Vzz_axis": "along c (towards a neighbouring Te)"}, "Cd6": {"Vzz_1e21_V_per_m2": -1.2, "asymmetry": 0.0, "Vzz_axis": "along c (towards a neighbouring Se)"}, "Cd7": {"Vzz_1e21_V_per_m2": -1.32, "asymmetry": 0.0, "Vzz_axis": "along c (towards a neighbouring Se)"}, "Cd8": {"Vzz_1e21_V_per_m2": 0.26, "asymmetry": 0.0, "Vzz_axis": "along c (towards a neighbouring Te)"}, "Cd9": {"Vzz_1e21_V_per_m2": 0.28, "asymmetry": 0.0, "Vzz_axis": "along c (towards a neighbouring Te)"}, "Cd10": {"Vzz_1e21_V_per_m2": 0.4, "asymmetry": 0.0, "Vzz_axis": "along c (towards a neighbouring Te)"}, "Te1": {"Vzz_1e21_V_per_m2": 3.69, "asymmetry": 0.0}, "Te2": {"Vzz_1e21_V_per_m2": 3.83, "asymmetry": 0.0}, "Te3": {"Vzz_1e21_V_per_m2": 3.2, "asymmetry": 0.0}, "Te4": {"Vzz_1e21_V_per_m2": 3.13, "asymmetry": 0.0}, "Te5": {"Vzz_1e21_V_per_m2": 3.1, "asymmetry": 0.0}, "Te6": {"Vzz_1e21_V_per_m2": 3.23, "asymmetry": 0.0}, "Te7": {"Vzz_1e21_V_per_m2": 3.16, "asymmetry": 0.0}, "Te8": {"Vzz_1e21_V_per_m2": 3.13, "asymmetry": 0.0}, "Se1": {"Vzz_1e21_V_per_m2": -4.8, "asymmetry": 0.0}, "Se2": {"Vzz_1e21_V_per_m2": -4.77, "asymmetry": 0.0}}}, "structure": {"cell": {"a": 4.546, "c": 37.244}, "sites": [["Cd", "1a", 0, 0, 0], ["Cd", "1a", 0, 0, 0.1928], ["Cd", "1a", 0, 0, 0.3853], ["Cd", "1a", 0, 0, 0.5902], ["Cd", "1a", 0, 0, 0.795], ["Cd", "1b", "1/3", "2/3", 0.0901], ["Cd", "1b", "1/3", "2/3", 0.2829], ["Cd", "1b", "1/3", "2/3", 0.4877], ["Cd", "1b", "1/3", "2/3", 0.6926], ["Cd", "1b", "1/3", "2/3", 0.8973], ["Te", "1a", 0, 0, 0.1167], ["Te", "1a", 0, 0, 0.3096], ["Te", "1a", 0, 0, 0.5144], ["Te", "1a", 0, 0, 0.7192], ["Te", "1a", 0, 0, 0.9239], ["Te", "1b", "1/3", "2/3", 0.412], ["Te", "1b", "1/3", "2/3", 0.6168], ["Te", "1b", "1/3", "2/3", 0.8216], ["Se", "1b", "1/3", "2/3", 0.019], ["Se", "1b", "1/3", "2/3", 0.2118]], "relaxed_in": "r²SCAN+rVV10", "starting_structure": "a calculated one from the Alexandria database"}, "ground_state": {"method": "r²SCAN+rVV10", "program": "dft", "energy_above_hull_meV_per_atom": 14, "magnetic_order": "none"}, "notes_on_the_results": {"notes": ["The remaining notes are on the crystal's structure and ground state.", "The ground state's band edges weren't searched for again with spin–orbit coupling, so its gap with that may be too wide."]}, "run_times": {"this_property": ["r²SCAN+rVV10 single point with electric field gradients (20 atoms, 64 k-points): 21 s on 16 vCPUs (AMD EPYC)."]}}